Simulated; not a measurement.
{"formula": "CuAg9Au2", "space_group": "P-1", "property": "relaxed structure and formation energy", "method": {"name": "r²SCAN", "program": "dft", "known_error": "On alloys and other crystals with few anions or none in our tests, it missed measured formation enthalpies by 0.05 eV per atom and volumes by 1.5% on average. Its competing phases and elements may have used any of our builds. Put on one zero, their energies agreed within 0.13 meV per atom in nine of ten, but about one magnetic run in fifty ended in another state."}, "notes": ["A learned potential took the relaxation's first steps, and DFT finished it. No distortion of lower symmetry was looked for, except any that an order of spins or orbitals brings, so the crystal may be unstable against one.", "The values with spin–orbit coupling rest on a further run, with no atom moved. All the others leave it out.", "The hull is built from a list of measured and predicted phases of these elements, in the same method. Most of those were relaxed by a learned potential and then loosely by DFT, which in a few left the potential's cell as it was.", "In our tests the cohesive energies of 22 transition metals missed by 0.4 eV per atom on average, and a compound carries its elements' errors in proportion.", "The states at the Fermi level are averaged over about 0.1 eV.", "A label such as Ag1 counts that element's sites, in the structure's order.", "The formation energy is relative to fcc Cu, fcc Ag and fcc Au.", "Our list of phases has no other structure of this formula, so none was compared."], "values": {"formation_energy_eV_per_atom": -0.003, "energy_above_hull_meV_per_atom": 38, "cohesive_energy_eV_per_atom": 3.05, "band_gap_eV": 0.0, "states_at_fermi_level_per_eV_per_atom": 0.26, "unenhanced_sommerfeld_coefficient_mJ_per_K2_per_mol_of_atoms": 0.6, "density_g_per_cm3": 11.71, "volume_Å3_per_atom": 16.88, "magnetic_order": "none", "formation_energy_with_spin_orbit_eV_per_atom": -0.003, "band_gap_with_spin_orbit_eV": 0.0, "states_at_fermi_level_with_spin_orbit_per_eV_per_atom": 0.26, "dimensions_of_bonding": 3, "is_polar": false, "nearest_neighbours_Å": {"Cu–Au": 2.79, "Ag–Ag": 2.82, "Ag–Au": 2.83}, "neighbours": {"Cu": "2 Au at 2.79 Å and 10 Ag at 2.84 to 2.88 Å [cuboctahedron]", "Ag1": "10 Ag (4 at 2.88, 2 at 2.90 and 4 at 2.92 Å) and 2 Au at 2.91 Å [cuboctahedron]", "Ag2": "9 Ag at 2.82 to 2.95 Å, 2 Au at 2.84 and 2.92 Å and 1 Cu at 2.85 Å [cuboctahedron]", "Ag3": "8 Ag at 2.84 to 2.92 Å, 1 Cu at 2.84 Å and 3 Au (1 at 2.84, 1 at 2.89 and 1 at 2.93 Å) [cuboctahedron]", "Ag4": "10 Ag at 2.82 to 2.92 Å, 1 Au at 2.83 Å and 1 Cu at 2.86 Å [cuboctahedron]", "Ag5": "2 Au at 2.83 and 2.94 Å, 8 Ag at 2.84 to 2.92 Å and 2 Cu at 2.87 and 2.88 Å [cuboctahedron]", "Au": "1 Cu at 2.79 Å, 9 Ag at 2.83 to 2.94 Å and 2 Au at 2.92 and 2.95 Å [cuboctahedron]"}, "lowest_mixture_of_other_formulas": [{"formula": "Ag3Au", "space_group": "Pm-3m", "share_of_atoms": 0.467, "formation_energy_eV_per_atom": -0.059, "structure_is_from": "the Materials Project"}, {"formula": "Ag8Au", "space_group": "I4/mmm", "share_of_atoms": 0.45, "formation_energy_eV_per_atom": -0.03, "structure_is_from": "Alexandria"}, {"formula": "Cu", "share_of_atoms": 0.083}], "energy_above_that_mixture_meV_per_atom": 38}, "structure": {"cell": {"a": 4.999, "b": 6.391, "c": 6.474, "alpha": 84.43, "beta": 82.21, "gamma": 82.6}, "sites": [["Cu", "1a", 0, 0, 0], ["Ag", "1h", 0.5, 0.5, 0.5], ["Ag", "2i", 0.0026, 0.3292, 0.6708], ["Ag", "2i", 0.2443, 0.2467, 0.2481], ["Ag", "2i", 0.2495, 0.9191, 0.5875], ["Ag", "2i", 0.5002, 0.1644, 0.8361], ["Au", "2i", 0.2473, 0.5951, 0.9177]], "relaxed_in": "r²SCAN", "before_relaxation": {"source": "a calculated one from the Alexandria database", "space_group": "P-1", "cell": {"a": 5.036, "b": 6.497, "c": 6.569, "alpha": 85.35, "beta": 82.45, "gamma": 82.76}, "sites": [["Cu", "1a", 0, 0, 0], ["Ag", "1h", 0.5, 0.5, 0.5], ["Ag", "2i", 0.002, 0.3293, 0.6708], ["Ag", "2i", 0.2444, 0.2472, 0.2477], ["Ag", "2i", 0.2493, 0.9183, 0.5878], ["Ag", "2i", 0.4999, 0.1639, 0.8364], ["Au", "2i", 0.2477, 0.5938, 0.9174]]}}, "notes_on_the_results": {"notes": ["No lower state came from starting with parallel spins."]}, "run_times": {"relaxation_and_ground_state": ["The learned potential PET-MAD, first guess at the structure, which DFT may not use (12 atoms): 12 s on 4 vCPUs (Intel Xeon).", "r²SCAN single point (12 atoms, 45 k-points, spin-polarised): 22 s on 4 vCPUs (AMD EPYC).", "r²SCAN single point, 4 runs (12 atoms): from 9 s (168 k-points, light settings) to 27 s (480 k-points) on 16 vCPUs (AMD EPYC), summing to 70 s.", "r²SCAN relaxation, 2 runs (12 atoms): 23 s (192 k-points, 6 steps) and 45 s (480 k-points, 5 steps) on 16 vCPUs (AMD EPYC).", "r²SCAN single point with band energies (12 atoms, 240 k-points, bands at 595 k-points): 37 s on 16 vCPUs (AMD EPYC).", "r²SCAN single point with density of states (12 atoms, 96 k-points, 768-point k-mesh for the density of states): 16 s on 16 vCPUs (AMD EPYC).", "r²SCAN+SOC single point with density of states (12 atoms, 96 k-points, 768-point k-mesh for the density of states): 1.9 min on 16 vCPUs (AMD EPYC).", "Together these used 84 vCPU-minutes."]}}